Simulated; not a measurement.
{"property": "capture of carriers at a defect's level", "host": "bixbyite In₂O₃", "formula": "In2O3", "space_group": "Ia-3", "defect": "Al on a site of In next to N on a site of O", "symbol": "Al_In–N_O", "level": "(0/-1)", "lies_on": "site 1 of In's 2 kinds (6 O at a mean 2.18 Å in the crystal)", "series": ["Capture at the levels of Al_In–N_O in bixbyite In₂O₃", "Capture at the (0/-1) level of Al_In in bixbyite In₂O₃, alone and with a neighbouring defect", "Capture at the (0/-1) level of N_O in bixbyite In₂O₃, alone and with a neighbouring defect"], "method": "Every value is calculated by DFT, and not measured, in our plane-wave PAW DFT code. Each is under its method's name: the screened hybrid HSE06; DD-r²SCAN, which is r²SCAN with a share of 1/ε∞ = 0.232 of unscreened exact exchange; the middle-range hybrid HISS; or plain r²SCAN, whose gap is too narrow. The cell has 160 sites, on r²SCAN's lattice, with one mean-value k-point and smooth cutoffs centred on 510 eV (HSE06 and HISS) and 540 eV (DD-r²SCAN and r²SCAN). Each charge's start came from a search of many sites, shapes and spins in r²SCAN and HSE06, on an earlier build. HSE06 relaxed those starts. To find two states that a downhill path joins, one charge's structure is then given the other charge and relaxed. Each method relaxed both states at those spins, and followed each along the line through the minima, with closed shells kept unpolarised. Lower electronic states were searched for at both minima's structures, and not at the other points. The points take a looser SCF tolerance than the default, which moved a test's energy by under 0.2 meV. Where the carrier leaves its orbital on the defect, the difference of the two curves is extended as a straight line. Levels have Kumagai and Oba's correction (Phys. Rev. B 89, 195205), and count from that method's own band edges. The ions beyond the cell are added, as a second vibration that a point charge displaces, to the relaxation energies, Huang–Rhys factors, light, barriers and cross-sections. Cross-sections follow Alkauskas, Yan and Van de Walle (Phys. Rev. B 90, 075202), on each method's anharmonic curves. All take HSE06's electron–phonon coupling with the bands within 26 meV of the edge, uncorrected for the cell's charge, and a point charge's Sommerfeld factor at HSE06's harmonic mean mass. That analysis is by our own code. There is no spin–orbit coupling, dispersion term, vibrational entropy or narrowing of the gap by vibrations.", "lab_check": {"result": "This kind missed most of the marks that were set before it was compared with measurements. Only its levels passed. The figures are HSE06's, mostly for Si, Ge and GaN, and no gate oxide or silicon nitride was checked.", "levels": "Passed in HSE06 and DD-r²SCAN, and missed in the other two. 55 of 57 were found, and missed by 0.13 eV on average (10% of the gap), and by up to 0.67. DD-r²SCAN's missed by 0.13, HISS's by 0.18 and r²SCAN's by 0.28. Differences within a host missed by 0.14 eV, which is 90% of their mean size, though those over 0.2 eV had the right sign in 93% of pairs. The only three in oxides (Ga₂O₃ and ZnO) were all about 0.4 eV too shallow (34 to 71% of their depth). HSE06's gaps of GaN and AlN are 8% too narrow, and the other hybrids' 5 to 16% too wide. Oxides' gaps may be further off.", "relaxation_energies": "Missed. 20 were too large by 0.17 eV on average (53% of the measured mean), as an offset and not a factor, and the other hybrids' were larger still. In GaN about 0.07 eV of that comes from how the measured ones are defined. Changes within a host were good to 28%, and those over 0.1 eV had the right sign in 96% of pairs. Ten phonon energies were 37% too low, largely as they leave out the ions beyond the cell.", "light": "Missed. All 16 energies were too low, by 0.45 eV on average (17%; DD-r²SCAN's missed by 12% and HISS's by 11%) and by up to 1.3 in ZnO, though changes over 0.2 eV within a host all had the right sign. Ten widths in GaN were within 11% on average, but their order was unreliable.", "cross_sections": "Missed badly. 30 of 44 got a value. The 16 that release under three times their relaxation energy were off by a median factor of 10, and by up to 10⁵. The other 14 were off by a median factor of about 6,000, and by up to 10¹⁰ or more, nearly all too low, as were all 7 at attractive centres.", "barriers": "Missed. The cross-sections' own had a value for only 11, which missed by 0.02 eV on average, or as much as their size. Of the 16 classical barriers on the curves, 8 were under 0.1 eV, and the rest were 0.12 to 2.3 eV. So a high barrier or a small cross-section here doesn't show that the real capture is slow."}, "known_error": "A random sample, of 69 levels of 25 defects, was repeated in HSE06 in a cell about twice as large, at one k-point. In gaps over 2 eV the levels moved by 0.3% of the gap on average, the relaxation energies by 1.5% of their mean and the barriers by 5% of theirs. In narrower gaps those were 1.3%, 7% and 27%, the last mostly in a few cases. Cross-sections typically moved under twofold, but at worst by over 10⁵ (in Ge). By the later, fuller set of those repeats, about one in nine distances between the minima, and one in seven Huang–Rhys factors, moved by 10% or more. Searching 26 crossings in all coordinates changed their barriers by about 20% of their mean, and lowered 5 by over 0.1 eV. In a small cell, VASP's HSE06 repeated 172 sums of the two relaxation energies to 0.3% of their mean in the wider gaps, and to 0.5% in the narrower. In one more it ended in another electronic state, and was 55% higher. A barrier that rests on an extended curve is rough. Searching 61 defects again, with three times the random moves, found a lower state at 7 of their 183 stable charges (4%).", "definitions": "Q is the mass-weighted distance along the straight line from the higher charge's minimum (x = 0) to the lower's (x = 1). A charge's relaxation energy is its energy at the other's structure above its own minimum. Its phonon energy is from the cell's curvature along Q about that minimum, and its Huang–Rhys factor counts the phonons in its relaxation. A barrier on the curves is the least classical energy at which the two states meet, with the carrier at its band's edge. Tunnelling or a crossing off the line can make a real activation energy far lower, and a repulsive centre's field adds to it. Marcus's is (released − λ)²/4λ, for the mean relaxation energy λ, where the two are within twofold. A capture is inverted if it releases more than the final charge's relaxation energy. Light's energies are vertical ones, between the level and that band's edge. They're given where they lie in the gap and both charges keep the carrier on the defect, and don't show that it glows. A width is at half height, for a Gaussian. It takes one vibration along the line for all those in the cell, and so is narrower than they would give wherever soft and stiff ones both take part. A cross-section is for direct capture by many phonons alone, into one final structure, and is the coefficient over √(3kT/m), with the density-of-states mass. It leaves out capture through excited or hydrogen-like states, other vibrations, Auger capture and light, so a real one can be far larger. The carrier is taken to be in its band, though many oxides trap holes by themselves. A host's atom between the sites, with an empty site beside it, has sometimes just swung aside by about 1 Å, with its bonds whole. A small v is a vacancy.", "notes_with_values_in_HSE06_unless_they_name_another_method": ["In this host HSE06 traps a hole with no defect, about 0.12 eV from its band's edge. So a defect binds one only by as much as its level is deeper than that.", "Some of these results are doubtful; see the notes after them."], "band_gap_eV": {"HSE06": 2.6, "DD-r²SCAN": 3.52, "HISS": 3.55, "r²SCAN": 1.67}, "level_above_valence_band_eV": {"HSE06": 2.15, "DD-r²SCAN": 2.77, "HISS": 2.77, "r²SCAN": 1.5}, "distance_between_the_minima_u½Å": {"HSE06": 2.47, "DD-r²SCAN": 2.56, "HISS": 2.71, "r²SCAN": 2.25}, "longest_move_of_an_atom_Å": {"HSE06": 0.19, "DD-r²SCAN": 0.2, "HISS": 0.22, "r²SCAN": 0.17}, "part_of_each_relaxation_energy_from_ions_beyond_the_cell_eV": 0.22, "states": [{"charge": 0, "net_spin_μB": 1, "structure_in_HSE06": "One Al lies on a 6-fold site of In, with 5 O at 1.96 to 2.02 Å and 1 N at 2.01 Å. One N lies on a 4-fold site of O, with 1 Al at 2.01 Å, 3 In at 2.16 to 2.47 Å and 2 O at 2.67 to 2.68 Å. Those two atoms are 2.01 Å apart.", "relaxation_energy_eV": {"HSE06": 0.97, "DD-r²SCAN": 1.06, "HISS": 1.17, "r²SCAN": 0.8}, "phonon_energy_meV": {"HSE06": 31, "DD-r²SCAN": 32, "HISS": 32, "r²SCAN": 31}, "Huang_Rhys_factor": {"HSE06": 27.0, "DD-r²SCAN": 29.0, "HISS": 33.0, "r²SCAN": 22.0}}, {"charge": -1, "net_spin_μB": 0, "structure_in_HSE06": "One Al lies on a 6-fold site of In, with 1 N at 1.98 Å and 5 O at 2.01 to 2.05 Å. One N lies on a 4-fold site of O, with 1 Al at 1.98 Å, 3 In at 2.11 to 2.15 Å and 2 O at 2.71 to 2.73 Å. Those two atoms are 1.98 Å apart.", "relaxation_energy_eV": {"HSE06": 1.12, "DD-r²SCAN": 1.2, "HISS": 1.32, "r²SCAN": 0.95}, "phonon_energy_meV": {"HSE06": 39, "DD-r²SCAN": 39, "HISS": 40, "r²SCAN": 38}, "Huang_Rhys_factor": {"HSE06": 26.0, "DD-r²SCAN": 28.0, "HISS": 31.0, "r²SCAN": 22.0}}], "electron_capture": {"reaction": "Al_In–N_O(0) + e⁻ → Al_In–N_O(-1)", "centre": "neutral", "energy_released_eV": {"HSE06": 0.46, "DD-r²SCAN": 0.75, "HISS": 0.78, "r²SCAN": 0.17}, "barrier_on_the_curves_eV": {"HSE06": 0.09, "DD-r²SCAN": 0.04, "HISS": 0.05}, "Marcus's_barrier_eV": {"HSE06": 0.08, "DD-r²SCAN": 0.03, "HISS": 0.04, "r²SCAN": 0.14}, "absorbed_light_that_frees_the_carrier_eV": {"HSE06": 1.43, "DD-r²SCAN": 1.81, "HISS": 1.95, "r²SCAN": 0.97}, "doubts_on_the_cross_section": "With the coupling at Al_In–N_O(0) instead, HSE06 gives 1e-16 cm².", "direct_multiphonon_cross_section_at_300_K_cm²": {"HSE06": 4.9e-18, "DD-r²SCAN": 4.2e-17, "HISS": 2.7e-17, "r²SCAN": 3.5e-19}, "its_range_among_the_hybrids_in_decades": 0.9, "in_HSE06": {"coupling_eV_per_u½Å": 0.0056, "coupling_taken_at": "Al_In–N_O(-1)", "Sommerfeld_factor_at_300_K": 1.0, "coefficient_at_300_K_cm³_per_s": 1.2e-10, "cross_section_cm²": {"150 K": 1.6e-18, "450 K": 8.3e-18}, "its_activation_energy_near_300_K_eV": 0.04}}, "hole_capture": {"reaction": "Al_In–N_O(-1) + h⁺ → Al_In–N_O(0)", "centre": "attractive", "energy_released_eV": {"HSE06": 2.15, "DD-r²SCAN": 2.77, "HISS": 2.77, "r²SCAN": 1.5}, "barrier_rests_on_an_extended_curve_in": "HSE06 and DD-r²SCAN", "Marcus's_barrier_eV": {"HSE06": 0.29, "DD-r²SCAN": 0.59, "HISS": 0.46, "r²SCAN": 0.11}, "emitted_light_eV": {"HSE06": 1.18, "DD-r²SCAN": 1.71, "HISS": 1.6, "r²SCAN": 0.7}, "its_width_at_0_K_eV": {"HSE06": 0.45, "DD-r²SCAN": 0.47, "HISS": 0.49, "r²SCAN": 0.41}, "doubts_on_the_cross_section": "An attractive centre often captures much faster through its hydrogen-like states.", "direct_multiphonon_cross_section_at_300_K_cm²": {"HSE06": 1.9e-18, "DD-r²SCAN": 2.3e-22, "HISS": 6.7e-21, "r²SCAN": 8.5e-16}, "its_range_among_the_hybrids_in_decades": 3.9, "in_HSE06": {"coupling_eV_per_u½Å": 0.011, "coupling_taken_at": "Al_In–N_O(0)", "Sommerfeld_factor_at_300_K": 33.0, "coefficient_at_300_K_cm³_per_s": 1e-11, "cross_section_cm²": {"150 K": 7.8e-19, "450 K": 7.1e-18}, "its_activation_energy_near_300_K_eV": 0.07}}, "agreement_between_methods": {"the_level_lies": {"in the gap's upper half": "HSE06, DD-r²SCAN, HISS and r²SCAN"}, "the_lower_barrier_on_the_curves_is": {"the electron's": "HSE06, DD-r²SCAN, HISS and r²SCAN"}, "the_electron's_capture_is": {"not inverted": "HSE06, DD-r²SCAN, HISS and r²SCAN"}, "the_hole's_capture_is": {"inverted": "HSE06, DD-r²SCAN, HISS and r²SCAN"}, "range_of_λ_among_the_hybrids_as_percent_of_its_mean": 18}, "atoms_in_HSE06": {"orbital_that_takes_the_carrier": "By Löwdin's projections at x = 0.5 and one k-point, which can make like atoms differ, it has 62% on N1 (mostly p), 7% on O3 (mostly p) and 6% on In3 (mostly p), and 1% on the half of the atoms that is furthest from the defect.", "bonds_and_near_distances_that_change_most_Å_from_0_to_-1": ["In3–N1 2.469 → 2.154", "In3–O3 2.220 → 2.326", "O1–Al1 1.958 → 2.053", "In4–O3 2.207 → 2.119", "In3–O6 2.181 → 2.266", "In3–O7 2.127 → 2.193"], "columns": "atom | place at x = 0, in Å from the defect's middle | move to x = 1, in Å | moments at x = 0 and 1, in μB | Bader charges likewise", "nearest_atoms": ["Al1 | 0.61 -0.39 0.70 | -0.07 0.05 -0.02 | 0.02 0.00 | 2.56 2.56", "N1 | -0.61 0.39 -0.70 | -0.11 0.12 0.10 | 0.72 0.00 | -1.31 -1.71", "O1 | 1.84 -1.18 2.00 | 0.01 -0.02 0.01 | 0.00 0.00 | -1.42 -1.40", "O2 | 1.43 -1.68 -0.57 | -0.01 0.00 0.00 | 0.01 0.00 | -1.41 -1.41", "O3 | -0.29 0.96 1.90 | 0.07 -0.03 0.14 | 0.06 0.00 | -1.38 -1.41", "O4 | -0.73 -1.64 1.55 | -0.01 0.00 0.00 | 0.00 0.00 | -1.40 -1.41", "O5 | 1.95 0.89 -0.12 | -0.01 0.00 0.01 | 0.00 0.00 | -1.41 -1.41", "In1 | -2.30 -0.37 -1.81 | 0.06 0.03 0.03 | 0.02 0.00 | 1.91 1.88", "In2 | 0.54 2.12 -1.44 | -0.07 -0.04 0.01 | 0.01 0.00 | 1.91 1.88", "In3 | -1.97 1.85 0.76 | 0.06 -0.08 -0.07 | 0.04 0.00 | 1.93 1.88", "O6 | -3.50 1.09 -0.61 | -0.12 -0.03 -0.03 | 0.02 0.00 | -1.31 -1.32", "In4 | 0.57 2.16 3.54 | 0.01 0.00 0.02 | 0.00 0.00 | 1.96 1.96", "O7 | -3.10 3.39 1.70 | 0.03 -0.04 -0.03 | 0.00 0.00 | -1.32 -1.31"]}, "curves_in_HSE06": {"columns": "x | Q in u½Å | the cell's energy in eV above its own minimum, of Al_In–N_O(0) | of Al_In–N_O(-1). Brackets mark a point that the curve leaves out, as one charge's electrons are changing their state there or before it, and a dash one that wasn't obtained.", "points": ["-1.93 | -4.76 | 2.593 | –", "-1.41 | -3.48 | 1.396 | (3.570)", "-0.92 | -2.26 | 0.597 | (2.624)", "-0.44 | -1.08 | 0.137 | 1.700", "0.00 | 0.00 | 0.000 | 0.897", "0.25 | 0.62 | 0.046 | 0.528", "0.50 | 1.24 | 0.184 | 0.246", "0.75 | 1.85 | 0.417 | 0.065", "1.00 | 2.47 | 0.749 | 0.000", "1.37 | 3.39 | 1.437 | 0.166", "1.69 | 4.19 | (2.248) | 0.634", "2.00 | 4.94 | (3.251) | 1.441", "2.29 | 5.66 | – | 2.651"]}, "host_crystal": {"primitive_cell_Å": ["5.0785 5.0785 5.0785", "5.0785 -5.0785 -5.0785", "-5.0785 5.0785 -5.0785"], "supercell_matrix": [[-1, 1, 0], [-1, -1, -2], [-1, -2, -1]], "nearest_image_Å": 14.4, "means_over_directions_in_r²SCAN": {"optical_permittivity": 4.31, "static_permittivity": 10.5, "mean_longitudinal_optical_phonon_meV": 70}, "masses_of_one_band_and_valley_in_HSE06": {"electron": {"density_of_states": 0.22, "harmonic_mean": 0.22}, "hole": {"density_of_states": 5.0, "harmonic_mean": 4.4}}}, "notes_on_the_results": {"notes_with_values_in_HSE06_unless_they_name_another_method": ["In the search for starts this pair at -1 lay above its separated parts at every Fermi level, so there it isn't bound, and would last only while they can't move."]}, "run_times": ["HSE06 relaxation and search for lower electronic states in our DFT code, 3 runs (160 atoms): 25 to 26 s each on one H100.", "HSE06 in our DFT code: both charges' relaxations, the points of both curves, and the searches for lower electronic states (160 atoms): 256 s on one H100.", "HSE06 relaxation of the perfect supercell, and band edges in the primitive cell, in our DFT code (160 atoms): 18 s on one H200.", "HSE06 electron–phonon couplings with the band edges in our DFT code (160 atoms): 241 s on one H100.", "DD-r²SCAN in our DFT code: both charges' relaxations, the points of both curves, and the searches for lower electronic states (160 atoms): 306 s on one H100.", "DD-r²SCAN relaxation of the perfect supercell, and band edges in the primitive cell, in our DFT code (160 atoms): 17 s on one H100.", "HISS in our DFT code: both charges' relaxations, the points of both curves, and the searches for lower electronic states (160 atoms): 317 s on one H100.", "HISS relaxation of the perfect supercell, and band edges in the primitive cell, in our DFT code (160 atoms): 38 s on one H200.", "r²SCAN in our DFT code: both charges' relaxations, the points of both curves, and the searches for lower electronic states (160 atoms): 1,027 s on 32 vCPUs (AMD EPYC 9755).", "r²SCAN relaxation of the perfect supercell, and band edges in the primitive cell, in our DFT code (160 atoms): 28 s on 32 vCPUs (AMD EPYC)."]}